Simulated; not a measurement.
{"formula": "Ag2InTe3", "space_group": "Cc", "property": "plasma frequency and Fermi velocity", "method": {"name": "r²SCAN+rVV10", "program": "The DFT code and BoltzTraP2 26.3.1", "known_error": "In our tests on 28 metals, its plasma frequencies missed the measured ones by 13% in the median and were mostly too high, most of all in the magnets Fe and FeSn, at 1.7 and 2.6 times the measured."}, "notes": ["BoltzTraP2 interpolated the bands from 1241 irreducible k-points. The sums over the Fermi surface are at 300 K, without spin–orbit coupling. The plasma frequency is Drude's, unscreened. All electrons are taken to have one mean free path λ, which isn't calculated. Correlations that make electrons heavier are left out."], "structure": {"cell": {"a": 7.84, "b": 13.527, "c": 7.717, "beta": 108.72}, "sites": [["Ag", "4a", 0, 0.0818, 0], ["Ag", "4a", 0.0113, 0.2522, 0.5018], ["In", "4a", 0.0159, 0.4131, 0.0125], ["Te", "4a", 0.3744, 0.0845, 0.126], ["Te", "4a", 0.3781, 0.2546, 0.6298], ["Te", "4a", 0.3901, 0.4141, 0.1281]], "relaxed_in": "r²SCAN+rVV10", "starting_structure": "a calculated one from the Alexandria database"}, "values": {"plasma_frequency_eV": 2.56, "rms_fermi_velocity_1e5_m_per_s": 4.17, "resistivity_times_mean_free_path_1e-16_ohm_m2": 33.9, "lowest_plasma_frequency_eV": 2.25, "highest_plasma_frequency_eV": 2.93, "resistivity_times_mean_free_path_along_best_axis_1e-16_ohm_m2": 25.5, "resistivity_times_mean_free_path_along_worst_axis_1e-16_ohm_m2": 44.0}, "ground_state": {"method": "r²SCAN+rVV10", "program": "dft", "energy_above_hull_meV_per_atom": 56, "magnetic_order": "none"}, "notes_on_the_results": {"notes": ["The plasma frequency is 2.93 eV at 8° from c, 2.44 at 8° from the normal to the bc plane and 2.25 along b, with a root mean square of 2.56. On their own k-mesh, these sums have 0.46 states per eV and atom at the Fermi level.", "The resistivity times λ is 25.5 × 10⁻¹⁶ Ω m² at 8° from c, 37.6 at 8° from the normal to the bc plane and 44.0 along b, with a harmonic mean of 33.9."]}, "run_times": {"this_property": ["r²SCAN+rVV10 single point with band energies, 8 runs (12 atoms, 5×5×5 k-mesh): from 25 s (bands at 64 k-points) to 1.8 min (bands at 621 k-points) on 16 vCPUs (AMD EPYC), summing to 8.9 min.", "BoltzTraP2, band interpolation and Boltzmann transport, 4 runs (12 atoms, 5 bands): from 2 s (64 irreducible k-points) to 14 s (1,241 irreducible k-points) on 4 vCPUs (AMD EPYC), summing to 22 s.", "Together these used 2.4 vCPU-hours."]}}